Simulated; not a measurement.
{"formula": "HoNi4As2", "space_group": "P4_2/mnm", "property": "phonon-limited electrical resistivity", "method": {"name": "Harmonic phonons and their coupling to the electrons by linear response in r²SCAN, without spin–orbit coupling, and then the Boltzmann equation, whose result our own script scales to the converged plasma energy", "program": "our DFT code", "known_error": "In our tests it gave 0.35 to 1.6 times the measured resistivities of 37 compounds, and typically 0.85 times, but no crystal in those tests has 4f moments."}, "notes": ["The mesh of phonons stands for a supercell 13 Å wide. The electrons' smearing of 0.4 eV, with which the phonons were calculated, can hide a weak charge-density wave. For the sums over the Fermi surface, the phonons and their coupling were interpolated onto a much denser mesh.", "The resistivity that is given without an axis is the inverse of the conductivity's mean over directions, the mean free path is a mean too, and the plasma energy a root mean square.", "Spin fluctuations are left out, and if they are strong here they would add to the resistivity. The 4f moments of Ho, which would scatter the carriers too, are left out.", "In our tests on 20 superconductors, λ in r²SCAN was typically 1.5 times the value inferred from experiment.", "The remaining notes are on the crystal's structure and ground state.", "Ho is calculated as trivalent, with its 4f electrons held in the core, so their moment and levels are left out. Its PAW file is pslibrary's, regenerated with an added f projector that was set by agreement with VASP."], "caution": "Some of these results are doubtful; see the notes after them.", "structure": {"cell": {"a": 7.184, "c": 3.728}, "sites": [["Ho", "2a", 0, 0, 0], ["Ni", "8i", 0.1541, 0.5878, 0], ["As", "4f", 0.2818, 0.2818, 0]], "relaxed_in": "r²SCAN", "starting_structure": "a calculated one from the Materials Project"}, "values": {"resistivity_300K_microohm_cm": 39, "resistivity_by_axis_300K_microohm_cm": {"a": 56, "c": 24}, "resistivity_rise_300K_percent_per_K": 0.36, "resistivity_77K_microohm_cm": 5.9, "resistivity_of_8nm_wire_along_best_of_three_axes_300K_microohm_cm": 33, "current_weighted_mean_free_path_300K_nm": 4.8, "drude_lifetime_300K_fs": 15, "electronic_thermal_conductivity_by_wiedemann_franz_300K_W_per_m_K": 19, "plasma_energy_eV": 2.9, "plasma_energy_by_axis_eV": {"a": 2.4, "c": 3.6}, "root_mean_square_fermi_speed_1e6_m_per_s": 0.27, "states_of_both_spins_at_fermi_level_per_eV_per_atom": 0.61, "electron_phonon_coupling_lambda": 0.25, "transport_electron_phonon_coupling": 0.27, "phonon_energy_below_which_half_of_the_transport_coupling_lies_meV": 18, "phonon_energy_below_which_half_of_the_resistivity_at_77K_lies_meV": 16}, "ground_state": {"method": "r²SCAN", "program": "our DFT code", "energy_above_hull_meV_per_atom": 2, "magnetic_order_without_4f_moments": "none"}, "notes_on_the_results": {"notes": ["The density of states is averaged over much less than 0.1 eV, and a mean over that range differs from it.", "In μΩ cm, the resistivity is 1207 times the transport coupling, λ_tr, over the square of the plasma energy in eV, times 0.95 for how fully 300 K excites the phonons, and times 1.03 for the rest: the current favours the states that scatter least, and the bands change within kT of the Fermi level. The rise with temperature and the value at 77 K are by Ziman's formula, which at 77 K lay 10 to 80% above the full Boltzmann equation in our tests.", "The wire is a square one along c, the best of three directions at right angles, whose walls scatter every electron diffusely. Wires in other directions may differ: in our two tests on cubic metals, they gave up to 7% more in NiAl, and about twice as much in ReO₃.", "The mean free path isn't scaled to the converged plasma energy, and its convergence with the mesh for the Fermi surface wasn't checked. With an eighth of the points on the mesh for the Fermi surface, the resistivity comes out within 1%, and the wire's differs by under 1%. The full mesh's density of states is within 3% of the converged one. The phonons' own mesh wasn't refined. At q = (0.5, 0, 0) and q = (0.5, 0, 0.5) in the reciprocal axes of the cell that is given, where a distortion would double the primitive cell, the phonons are merely interpolated, so an instability there could be missed."]}, "run_times": {"this_property": ["Our DFT code, r²SCAN single point, 2 runs (14 atoms): 7 s (48 k-points) and 44 s (448 k-points) on 4 vCPUs.", "Our DFT code, r²SCAN relaxation (14 atoms, 192 k-points, 2 steps): 5 s on 16 vCPUs (AMD EPYC).", "Our DFT code, r²SCAN DFPT electron–phonon coupling with its ground state, Boltzmann resistivity and Eliashberg equations (14 atoms, 216 k-points, 8-point q-mesh, 4,096-point fine k- and q-mesh): 38 min on 60 vCPUs (AMD EPYC).", "Together these used 38 vCPU-hours."]}}